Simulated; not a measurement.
{"material": "amorphous SiO₂/largely crystalline HfO₂ with an oxide layer of Pm, at 10.9×10¹⁴ cations/cm²", "family": "thinner and thicker dipole layers between amorphous silica and largely crystalline hafnia", "design": {"dopant": "Pm", "codopant": null, "share": 50, "cations": 12}, "added_cations_1e14_per_cm2": {"Pm": 10.88}, "method": "Learned potentials made this structure. NEP89 quenched the two films, and PET-MAD relaxed them, and then, with every mass set to 25 u, melted the middle of the stack at 5000 K, held it at 3200 K for 4.5 ps, cooled it to 1400 K in 9 ps and then to 100 K, and relaxed it. r²SCAN in our DFT code at 500 eV (PAW, Γ point, dipole correction) then relaxed it for up to 12 steps, towards 0.12 eV/Å. Atoms tagged 0 stayed where the potentials put them, and those tagged 2 moved as one body. The undoped stacks' and crystalline oxides' values were calculated beforehand in our DFT code, with the same PAW files. A threshold shift is the vacuum step of a blank, which is the same stack with a layer of HfO₂, less this stack's. The learned potential is poor for open 4f shells, so it melted La in place of Pm, and only the DFT relaxation tells the two apart. There Pm is trivalent, with its 4f electrons held in the core, so their levels are left out of the gap. The blank's layer has as many cations as this one. What HSE06 adds to the blank is taken from a blank with eight. No cell was tested for whether bonds still join the silica to the hafnia.", "check_against_measurements": "At this dose the method failed its check. With La, Al and Y, mean shifts from the blank were 0.37 V off, where predicting no shift gives 0.29, though the three came out in the measured order. From the stack with no layer, which wasn't the check's zero, they were 0.20 V off. The measured values were interpolated or scaled from other doses, and the other elements and quantities are unchecked at this one. No measured shift was compared for Pm.", "limits": "There is no silicon channel, gate metal or fixed charge, and the layer was put at the interface by hand. The potentials have no explicit long-range electrostatics. PET-MAD's energies favour large dipoles more than r²SCAN's do, so it probably exaggerates differences between layers. The slab's free faces can set its gap. The melt's height is fixed by an assumed volume for each oxide, which the added thickness mostly repeats.", "note": "This is one small glass. Its step scatters from glass to glass by 0.6 to 1.2 V, depending on the layer, so only the mean of many is a prediction. A state's shares are as our DFT code divides it among the atoms, and another division would give other shares.", "caution": "Some of these results are doubtful; see the notes after them.", "zero_of_the_shifts": "The blank only adds HfO₂ to HfO₂, which should shift nothing, yet its vacuum step lies 0.41 ± 0.05 V from that of the stack with no layer, for an unknown cause. So the zero of these shifts is unsure by about that much, and those from the blank were mostly more negative than the measured ones.", "threshold_shift_of_all_cells_V": {"mean": -0.833, "standard_error": 0.078, "cells": 128, "mean_from_the_stack_with_no_layer": -0.423}, "r2SCAN": {"vacuum_step_hafnia_less_silica_eV": -1.501, "slab_gap_eV": 3.912, "highest_filled_state_shares": {"O": 0.94, "Si": 0.0, "Hf": 0.05, "Pm": 0.01}, "lowest_empty_state_shares": {"O": 0.5, "Si": 0.01, "Hf": 0.14, "Pm": 0.35}, "threshold_shift_V": -0.277, "largest_force_left_eV_per_angstrom": 0.858, "dopants": {"Pm": {"effective_coordination_number": 5.42, "oxygen_bond_angstrom": 2.37, "share_of_its_oxygens_on_Si": 0.45, "share_of_its_oxygens_on_Hf": 0.57}}, "Si_O_Si_bridges": 39, "oxygens_on_one_Si": 18, "O_O_bonds": 0}, "structure_from_the_learned_potentials": {"cell_angstrom": [10.5, 10.5, 31.0], "elements": "O O O Si O O Si Si O O O O O O Si O O Si Si O O O Si O O Si Si Si Si O O O Si Si O O O O O O O O O Si O Si O O O O O O Si Si Si O Si O Si O Si O O Si O Si Si O O O O O O O Hf O O O Hf O O O Hf O O O O Hf Hf Hf O Hf Hf Hf O Hf Hf O Hf O Hf Hf O O O Hf Hf O O O O O Hf O O O Hf O O O Hf Hf O Hf O Hf Hf O O O O O O O O O Hf O O O O O O O Pm O Pm Pm O Pm O Pm Pm O O O O Pm O O Pm O Pm Pm O O O O O O Pm O O Pm", "tags": "001010111011001110000110000011110101011110001100110011000111111100001100212122211211121222112121112111212212211112122212222121111112221122221212111111111111111111111111111111", "positions_angstrom": [[1.993, 1.491, 8.99], [4.124, 2.274, 7.593], [8.195, 7.945, 16.951], [9.264, 4.665, 6.069], [9.727, 3.266, 14.637], [5.684, 2.677, 5.562], [6.126, 9.733, 8.933], [5.718, 3.817, 13.052], [8.895, 9.506, 10.843], [8.797, 4.752, 7.624], [5.676, 10.415, 10.389], [0.96, 5.819, 9.876], [2.145, 7.383, 8.053], [10.11, 0.345, 8.746], [5.167, 4.429, 10.054], [3.678, 1.213, 15.476], [3.814, 3.566, 9.693], [0.971, 0.713, 7.983], [4.201, 2.12, 5.987], [4.209, 0.537, 5.625], [8.827, 8.846, 6.078], [1.532, 1.499, 13.393], [10.282, 9.912, 10.15], [0.707, 1.694, 6.7], [6.186, 9.282, 6.058], [2.077, 8.446, 6.821], [9.853, 7.606, 6.388], [4.667, 9.713, 6.446], [1.731, 0.186, 12.437], [4.292, 8.294, 11.134], [9.217, 5.296, 11.351], [6.487, 4.507, 9.092], [0.854, 7.152, 9.018], [9.418, 3.621, 11.205], [7.365, 2.613, 7.692], [5.804, 3.909, 11.439], [4.688, 10.034, 8.035], [3.274, 0.097, 11.863], [7.925, 8.356, 14.318], [1.206, 9.482, 13.414], [8.972, 7.343, 19.544], [10.065, 7.369, 8.015], [2.804, 2.816, 5.414], [7.881, 3.848, 8.61], [5.053, 2.403, 13.424], [4.681, 9.818, 11.608], [1.689, 9.894, 7.425], [1.978, 3.761, 7.691], [0.557, 3.811, 11.441], [4.716, 5.979, 10.142], [3.549, 8.567, 6.145], [7.71, 10.076, 8.082], [8.94, 7.893, 15.513], [0.421, 5.451, 11.359], [2.926, 2.761, 8.56], [8.186, 3.61, 5.396], [1.425, 3.113, 6.306], [6.213, 8.128, 9.313], [8.4, 2.832, 13.832], [0.609, 8.463, 9.995], [5.485, 7.335, 10.564], [8.811, 2.606, 12.261], [5.461, 9.622, 13.013], [5.221, 4.194, 17.035], [9.304, 6.249, 5.652], [7.235, 2.443, 6.07], [7.643, 9.903, 6.471], [7.726, 0.898, 5.78], [8.837, 3.249, 9.766], [0.692, 6.586, 12.418], [0.268, 4.088, 5.735], [0.856, 7.983, 5.837], [8.41, 4.884, 25.552], [4.547, 5.249, 21.954], [1.866, 3.131, 25.176], [7.01, 8.032, 21.711], [8.408, 1.384, 25.547], [0.395, 10.132, 23.79], [9.781, 8.381, 24.077], [9.735, 8.409, 22.028], [3.723, 6.535, 19.81], [0.393, 3.133, 23.789], [2.48, 6.6, 21.425], [5.604, 10.375, 20.601], [9.513, 4.863, 21.902], [3.118, 10.139, 23.593], [6.051, 4.026, 18.492], [1.867, 10.132, 25.178], [1.867, 6.63, 25.172], [7.118, 6.631, 25.18], [3.31, 9.728, 19.162], [2.49, 2.708, 21.454], [4.533, 8.384, 24.074], [0.127, 10.116, 21.274], [3.161, 8.384, 25.544], [3.385, 9.929, 21.163], [5.489, 6.7, 20.978], [4.299, 8.21, 21.911], [7.114, 3.131, 25.176], [1.048, 2.669, 19.879], [8.783, 3.023, 21.362], [10.379, 4.73, 15.955], [0.718, 1.382, 25.604], [1.201, 0.851, 16.999], [3.161, 4.881, 25.542], [9.781, 1.382, 24.077], [0.021, 1.712, 18.421], [5.97, 8.385, 25.604], [5.643, 3.13, 23.786], [6.013, 7.649, 19.052], [4.226, 1.429, 21.931], [3.71, 7.702, 15.272], [7.56, 2.676, 17.573], [3.119, 6.633, 23.588], [6.022, 2.988, 16.219], [5.645, 6.633, 23.79], [4.528, 1.381, 24.076], [0.72, 4.884, 25.602], [8.476, 10.186, 20.475], [8.369, 10.132, 23.593], [7.116, 10.132, 25.176], [9.779, 4.882, 24.077], [8.411, 8.382, 25.55], [5.511, 1.956, 20.349], [0.72, 8.379, 25.603], [8.704, 6.712, 21.423], [7.162, 9.992, 21.821], [1.822, 0.76, 21.501], [0.248, 10.352, 19.322], [6.188, 1.388, 18.553], [1.076, 6.523, 19.941], [8.367, 6.632, 23.594], [0.395, 6.631, 23.782], [5.969, 4.882, 25.601], [9.809, 1.446, 21.979], [5.522, 5.76, 16.622], [4.532, 4.882, 24.072], [5.967, 1.381, 25.603], [3.114, 3.127, 23.589], [3.16, 1.383, 25.552], [8.752, 2.842, 19.358], [8.365, 3.135, 23.592], [5.379, 9.72, 16.94], [5.647, 10.133, 23.784], [10.461, 0.616, 15.054], [9.495, 6.43, 15.05], [1.548, 7.314, 14.528], [4.195, 7.862, 17.69], [8.808, 1.103, 17.288], [0.328, 8.042, 18.464], [0.874, 6.218, 17.139], [5.766, 0.577, 14.774], [2.962, 3.138, 14.403], [2.003, 4.645, 21.435], [0.568, 3.404, 17.33], [4.754, 4.984, 13.644], [7.059, 2.03, 21.551], [8.754, 7.725, 12.122], [10.294, 8.803, 15.728], [8.516, 4.325, 16.94], [7.215, 9.693, 18.427], [1.754, 8.688, 21.312], [5.56, 7.113, 14.198], [3.524, 1.1, 17.627], [6.542, 7.077, 11.785], [8.011, 1.394, 14.446], [1.51, 4.918, 14.785], [0.71, 0.284, 11.164], [7.218, 3.966, 13.716], [3.71, 2.763, 19.825], [1.974, 4.652, 18.782], [3.65, 3.809, 17.048], [7.176, 5.586, 20.68], [7.539, 5.985, 18.245]]}, "structure_after_r2SCAN": {"cell_angstrom": [10.5, 10.5, 31.0], "elements": "O O O Si O O Si Si O O O O O O Si O O Si Si O O O Si O O Si Si Si Si O O O Si Si O O O O O O O O O Si O Si O O O O O O Si Si Si O Si O Si O Si O O Si O Si Si O O O O O O O Hf O O O Hf O O O Hf O O O O Hf Hf Hf O Hf Hf Hf O Hf Hf O Hf O Hf Hf O O O Hf Hf O O O O O Hf O O O Hf O O O Hf Hf O Hf O Hf Hf O O O O O O O O O Hf O O O O O O O Pm O Pm Pm O Pm O Pm Pm O O O O Pm O O Pm O Pm Pm O O O O O O Pm O O Pm", "tags": "001010111011001110000110000011110101011110001100110011000111111100001100212122211211121222112121112111212212211112122212222121111112221122221212111111111111111111111111111111", "positions_angstrom": [[1.993, 1.491, 8.99], [4.124, 2.274, 7.593], [8.178, 8.251, 16.74], [9.264, 4.665, 6.069], [9.639, 3.41, 14.499], [5.684, 2.677, 5.562], [6.15, 9.768, 8.903], [5.621, 4.176, 12.933], [8.931, 9.408, 10.86], [8.797, 4.752, 7.624], [5.722, 10.484, 10.344], [0.852, 5.822, 9.892], [2.145, 7.383, 8.053], [10.11, 0.345, 8.746], [5.138, 4.547, 9.924], [3.498, 1.583, 15.199], [3.817, 3.6, 9.668], [0.971, 0.713, 7.983], [4.201, 2.12, 5.987], [4.209, 0.537, 5.625], [8.827, 8.846, 6.078], [1.567, 1.843, 13.159], [10.288, 9.887, 10.149], [0.707, 1.694, 6.7], [6.186, 9.282, 6.058], [2.077, 8.446, 6.821], [9.853, 7.606, 6.388], [4.667, 9.713, 6.446], [1.778, 0.455, 12.312], [4.149, 8.444, 10.913], [8.982, 5.375, 11.292], [6.473, 4.562, 8.983], [0.854, 7.152, 9.018], [9.212, 3.685, 11.27], [7.365, 2.613, 7.692], [5.819, 4.217, 11.339], [4.688, 10.034, 8.035], [3.27, 0.36, 11.628], [7.605, 8.567, 14.128], [1.411, 9.831, 13.437], [9.094, 7.277, 19.054], [10.065, 7.369, 8.015], [2.804, 2.816, 5.414], [7.881, 3.848, 8.61], [4.942, 2.753, 13.227], [4.591, 9.933, 11.447], [1.689, 9.894, 7.425], [1.978, 3.761, 7.691], [0.322, 3.938, 11.557], [4.618, 6.083, 9.924], [3.549, 8.567, 6.145], [7.71, 10.076, 8.082], [8.751, 8.221, 15.226], [0.193, 5.568, 11.35], [2.926, 2.761, 8.56], [8.186, 3.61, 5.396], [1.425, 3.113, 6.306], [6.215, 8.166, 9.275], [8.166, 3.164, 13.864], [0.689, 8.512, 9.932], [5.341, 7.424, 10.452], [8.51, 2.686, 12.317], [5.217, 9.694, 12.926], [5.012, 4.643, 16.814], [9.304, 6.249, 5.652], [7.235, 2.443, 6.07], [7.643, 9.903, 6.471], [7.726, 0.898, 5.78], [8.766, 3.237, 9.807], [0.373, 6.825, 12.296], [0.268, 4.088, 5.735], [0.856, 7.983, 5.837], [8.418, 5.27, 25.046], [4.551, 5.602, 21.476], [1.874, 3.517, 24.67], [7.037, 8.497, 21.225], [8.416, 1.77, 25.042], [0.402, 10.518, 23.285], [9.789, 8.767, 23.571], [9.752, 8.782, 21.496], [3.825, 6.881, 19.35], [0.4, 3.519, 23.283], [2.531, 7.088, 20.891], [5.638, 10.803, 20.119], [9.527, 5.259, 21.41], [3.125, 10.525, 23.087], [5.86, 4.339, 18.245], [1.874, 10.518, 24.672], [1.875, 7.016, 24.666], [7.125, 7.017, 24.674], [3.344, 10.095, 18.743], [2.444, 3.156, 21.016], [4.541, 8.77, 23.568], [0.252, 10.452, 20.804], [3.169, 8.77, 25.038], [3.492, 10.404, 20.722], [5.519, 7.119, 20.561], [4.304, 8.614, 21.424], [7.121, 3.517, 24.671], [0.474, 3.156, 19.808], [9.033, 3.392, 20.718], [10.233, 5.077, 15.651], [0.726, 1.769, 25.098], [1.196, 1.406, 16.668], [3.169, 5.267, 25.037], [9.788, 1.768, 23.571], [-0.145, 2.071, 18.066], [5.977, 8.771, 25.099], [5.65, 3.517, 23.28], [6.016, 8.055, 18.63], [4.28, 1.936, 21.412], [3.423, 7.897, 15.142], [7.44, 2.925, 16.904], [3.127, 7.019, 23.082], [5.668, 3.46, 15.906], [5.653, 7.019, 23.284], [4.536, 1.767, 23.571], [0.728, 5.27, 25.096], [8.465, 10.397, 19.705], [8.376, 10.518, 23.087], [7.124, 10.518, 24.671], [9.786, 5.268, 23.571], [8.419, 8.768, 25.044], [5.565, 2.529, 19.811], [0.728, 8.765, 25.097], [8.648, 7.092, 20.958], [7.322, 10.529, 21.212], [1.859, 1.213, 21.016], [0.368, 10.692, 18.857], [6.055, 1.749, 18.022], [1.324, 7.208, 19.255], [8.375, 7.018, 23.088], [0.403, 7.017, 23.277], [5.976, 5.268, 25.095], [9.674, 1.617, 21.502], [5.429, 6.197, 16.411], [4.54, 5.268, 23.566], [5.975, 1.767, 25.097], [3.122, 3.513, 23.084], [3.167, 1.769, 25.046], [8.55, 3.21, 18.761], [8.372, 3.521, 23.087], [5.213, 10.05, 16.446], [5.655, 10.519, 23.278], [10.637, 0.947, 14.805], [9.336, 6.796, 14.665], [1.336, 7.593, 14.347], [4.077, 8.225, 17.397], [8.82, 1.354, 16.943], [0.033, 8.456, 17.922], [0.728, 6.657, 16.636], [5.425, 0.862, 14.462], [2.92, 3.533, 14.229], [1.977, 5.116, 20.799], [0.384, 3.871, 17.133], [4.588, 5.3, 13.499], [7.174, 2.346, 20.918], [8.482, 7.674, 12.109], [10.087, 9.187, 15.336], [8.273, 4.698, 16.461], [6.979, 10.048, 17.949], [1.852, 9.134, 20.976], [5.307, 7.424, 14.077], [3.475, 1.432, 17.337], [6.284, 7.174, 11.761], [7.488, 2.034, 14.832], [1.32, 5.175, 14.442], [0.648, 0.348, 11.148], [7.12, 4.407, 13.603], [3.469, 3.027, 19.286], [1.808, 5.131, 18.394], [3.408, 4.406, 16.779], [7.124, 5.951, 20.246], [7.383, 6.26, 17.918]]}, "notes_on_the_results": {"known_limit": "Where our DFT code holds a lanthanide's 4f shell in the core, it uses pslibrary's PAW files with an added f projector. That projector was set by agreement with VASP, so a repeat in VASP isn't wholly independent. "}, "run_times": ["melt and quench of 2 cells with the learned potential PET-MAD, 64 runs (174 atoms): 4,081 to 6,000 s each on 4 vCPUs (AMD EPYC).", "r²SCAN relaxation in our DFT code, 128 runs (174 atoms): 169 to 997 s each on 16 vCPUs (AMD EPYC, Intel Xeon).", "HSE06 single point in our DFT code, 4 runs (174 atoms): 548 to 1,548 s each on 16 vCPUs (AMD EPYC, Intel Xeon)."]}